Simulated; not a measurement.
{"material": "AgMg(110) on OsB₂(110) (ruthenium diboride structure)", "family": "metal films on borides", "design": {"metal": "AgMg(110)", "substrate": "OsB2(110)"}, "interface": "AgMg(110) on OsB₂(110) (ruthenium diboride structure)", "metal_structure": "caesium chloride", "model": "A clean film on a clean face, at 0 K. It is strained to a common cell with at least six of its atoms to a layer, and never to a smaller one or a multiple of that, even where the two lattices match, so it usually meets the face at many different sites. The work of adhesion is the work to part them, or twice the metal's surface energy if that is less. The contact angle follows from it by the Young–Dupré equation.", "method": "r²SCAN+rVV10 with PAW at 450 eV, in the DFT code. The learned potential PET-MAD searched for the face's reconstruction and the film's placing, and DFT relaxed the lowest that it found, with the ceramic's lower half held and the film's outer layers rigid. There is no dipole correction. Each material's crystal and surface energy, and an insulator's band edges, were calculated once beforehand, and aren't among this design's timed runs.", "check_against_measurements": {"summary": "The work of adhesion was compared with published wetting, mostly read at second hand (Samsonov 1973, Passerone 2006 and 2007, and others). Nearly all is of liquid drops, whose works were divided by 0.78, the median ratio of the liquids' measured tensions to the calculated surface energies. On 18 pairs, changes were 1.21 J/m² off, against 1.36 for predicting none. All 18 were calculated to wet fully, though 13 were measured at over 90°, perhaps on oxidised faces. Each value is then twice the metal's surface energy, whatever the substrate. With one disputed pair, Cu on TiB₂, the method is no better than predicting no change. The height is unchecked. Those pairs are all on TiB₂, ZrB₂ and HfB₂, so the other borides are unchecked, as are films of Sb, Bi and compounds.", "properties": {"work of adhesion": {"bar": "missed, with an error in a change of 1.21 J/m² where at most 0.45 was allowed, and 55% of signs right where 80% were needed", "least_change_taken_as_resolved": "1.3 J/m²"}}}, "warnings": ["The film is perfectly ordered, and none of its elements is let gather at a face. Its contact angle is only formal."], "work_of_adhesion_J_per_m2": 2.18, "work_to_part_J_per_m2": 2.69, "work_to_part_before_sides_relax_J_per_m2": 2.84, "work_to_part_by_PET_MAD_J_per_m2": 2.22, "given_back_as_sides_relax_J_per_m2": {"film": 0.06, "ceramic": 0.09}, "contact_angle_degrees": 0, "metal_surface_energy_J_per_m2": 1.09, "ceramic_surface_energy_mean_of_both_faces_J_per_m2": 2.48, "first_layer_above_highest_ceramic_atom_angstrom": 1.94, "first_layer_to_nearest_ceramic_atom": {"Ag–B": {"least_angstrom": 2.33, "mean_angstrom": 2.37, "film_atoms": 3, "film_atoms_near_the_least": 3, "near_means_within_angstrom": 0.35}, "Ag–Os": {"least_angstrom": 2.88, "mean_angstrom": 2.91, "film_atoms": 3, "film_atoms_near_the_least": 3, "near_means_within_angstrom": 0.35}, "Mg–B": {"least_angstrom": 2.41, "mean_angstrom": 2.61, "film_atoms": 3, "film_atoms_near_the_least": 3, "near_means_within_angstrom": 0.35}, "Mg–Os": {"least_angstrom": 2.7, "mean_angstrom": 2.81, "film_atoms": 3, "film_atoms_near_the_least": 3, "near_means_within_angstrom": 0.35}}, "in_the_top_angstrom_of_a_cell_of_the_bare_face": "4 B and 2 Os", "area_angstrom2": 44.7, "film_principal_strains": [0.0111, -0.0367], "angle_as_laid_between_film_shortest_in_plane_bond_and_face_shortest_repeat_degrees": 18.6, "k_mesh": [5, 3, 1], "crystals": ["OsB₂ is indexed in Pmmn, with a = 2.871 Å, b = 4.674 Å, c = 4.071 Å, as DFT relaxed it. It started from the Crystallography Open Database's entry 1510804, which PET-MAD relaxed first.", "AgMg is indexed in Pm-3m, with a = 3.288 Å, as DFT relaxed it. It started from the Crystallography Open Database's entry 1509456, which PET-MAD relaxed first."], "structure_relaxed_by_PET_MAD": {"cell_angstrom": [[-5.485, 0.0, 0.0], [0.0, -8.143, 0.0], [0.0, 0.0, 28.238]], "elements": ["B", "B", "B", "B", "Os", "Os", "Os", "Os", "B", "B", "B", "B", "B", "B", "B", "B", "Os", "Os", "Os", "Os", "B", "B", "B", "B", "B", "B", "B", "B", "Os", "Os", "Os", "Os", "B", "B", "B", "B", "B", "B", "B", "B", "Os", "Os", "Os", "Os", "B", "B", "B", "B", "Mg", "Mg", "Mg", "Ag", "Ag", "Ag", "Mg", "Mg", "Mg", "Ag", "Ag", "Ag", "Mg", "Mg", "Mg", "Ag", "Ag", "Ag", "Mg", "Mg", "Mg", "Ag", "Ag", "Ag"], "positions_angstrom": [[-1.711, -2.596, 5.5], [-1.711, -6.668, 5.5], [-4.453, -1.476, 5.5], [-4.453, -5.548, 5.5], [-2.544, -0.624, 5.966], [-2.544, -4.695, 5.966], [-5.286, -3.449, 5.967], [-5.286, -7.52, 5.967], [-0.574, -1.456, 6.246], [-0.574, -5.528, 6.246], [-3.316, -2.616, 6.247], [-3.316, -6.688, 6.247], [-0.205, -2.594, 7.864], [-0.205, -6.666, 7.864], [-2.948, -1.477, 7.864], [-2.948, -5.548, 7.864], [-0.978, -0.621, 8.377], [-0.978, -4.693, 8.377], [-3.72, -3.449, 8.376], [-3.72, -7.521, 8.376], [-4.494, -1.471, 8.829], [-4.494, -5.542, 8.829], [-1.752, -2.6, 8.829], [-1.752, -6.672, 8.829], [-4.166, -2.598, 10.333], [-4.17, -6.67, 10.332], [-1.423, -1.471, 10.336], [-1.424, -5.544, 10.333], [-4.946, -0.633, 10.8], [-4.949, -4.704, 10.798], [-2.207, -3.438, 10.798], [-2.213, -7.51, 10.806], [-2.979, -1.466, 11.284], [-2.98, -5.546, 11.266], [-0.232, -2.598, 11.292], [-0.238, -6.667, 11.285], [-2.642, -2.597, 12.822], [-2.618, -6.656, 12.84], [-5.342, -1.48, 12.838], [-5.34, -5.544, 12.83], [-3.399, -0.602, 13.247], [-3.369, -4.665, 13.199], [-0.651, -3.437, 13.27], [-0.653, -7.529, 13.234], [-1.494, -1.456, 13.589], [-1.444, -5.522, 13.676], [-4.195, -2.597, 13.768], [-4.21, -6.648, 13.733], [-5.904, -1.893, 15.711], [-7.716, -7.237, 15.529], [-4.516, -4.566, 15.631], [-7.254, -4.436, 15.754], [-8.702, -1.766, 15.873], [-4.952, -7.384, 15.842], [-7.847, -3.175, 18.145], [-4.152, -0.476, 18.17], [-6.061, -5.896, 18.054], [-5.099, -3.205, 18.049], [-6.894, -0.454, 17.922], [-8.798, -5.898, 17.865], [-6.02, -1.83, 20.413], [-7.848, -7.259, 20.413], [-4.191, -4.544, 20.413], [-6.934, -4.544, 20.414], [-8.762, -1.83, 20.414], [-5.105, -7.259, 20.414], [-7.848, -3.187, 22.738], [-4.191, -0.473, 22.738], [-6.02, -5.902, 22.738], [-5.105, -3.187, 22.738], [-6.934, -0.473, 22.738], [-8.762, -5.902, 22.738]]}, "structure_relaxed_by_DFT": {"cell_angstrom": [[-5.485, 0.0, 0.0], [0.0, -8.143, 0.0], [0.0, 0.0, 28.238]], "elements": ["B", "B", "B", "B", "Os", "Os", "Os", "Os", "B", "B", "B", "B", "B", "B", "B", "B", "Os", "Os", "Os", "Os", "B", "B", "B", "B", "B", "B", "B", "B", "Os", "Os", "Os", "Os", "B", "B", "B", "B", "B", "B", "B", "B", "Os", "Os", "Os", "Os", "B", "B", "B", "B", "Mg", "Mg", "Mg", "Ag", "Ag", "Ag", "Mg", "Mg", "Mg", "Ag", "Ag", "Ag", "Mg", "Mg", "Mg", "Ag", "Ag", "Ag", "Mg", "Mg", "Mg", "Ag", "Ag", "Ag"], "positions_angstrom": [[-1.711, -2.596, 5.5], [-1.711, -6.668, 5.5], [-4.453, -1.476, 5.5], [-4.453, -5.548, 5.5], [-2.544, -0.624, 5.966], [-2.544, -4.695, 5.966], [-5.286, -3.449, 5.967], [-5.286, -7.52, 5.967], [-0.574, -1.456, 6.246], [-0.574, -5.528, 6.246], [-3.316, -2.616, 6.247], [-3.316, -6.688, 6.247], [-0.205, -2.594, 7.864], [-0.205, -6.666, 7.864], [-2.948, -1.477, 7.864], [-2.948, -5.548, 7.864], [-0.978, -0.621, 8.377], [-0.978, -4.693, 8.377], [-3.72, -3.449, 8.376], [-3.72, -7.521, 8.376], [-4.494, -1.471, 8.829], [-4.494, -5.542, 8.829], [-1.752, -2.6, 8.829], [-1.752, -6.672, 8.829], [-4.175, -2.59, 10.323], [-4.176, -6.661, 10.318], [-1.429, -1.483, 10.322], [-1.429, -5.554, 10.316], [-4.954, -0.621, 10.791], [-4.956, -4.69, 10.787], [-2.208, -3.449, 10.795], [-2.213, -7.522, 10.789], [-2.982, -1.476, 11.283], [-2.981, -5.557, 11.268], [-0.234, -2.589, 11.292], [-0.238, -6.657, 11.278], [-2.65, -2.595, 12.833], [-2.629, -6.664, 12.836], [-5.364, -1.467, 12.853], [-5.356, -5.528, 12.84], [-3.405, -0.602, 13.217], [-3.373, -4.67, 13.174], [-0.664, -3.422, 13.251], [-0.655, -7.518, 13.204], [-1.498, -1.446, 13.635], [-1.447, -5.533, 13.689], [-4.201, -2.597, 13.77], [-4.21, -6.644, 13.729], [-5.931, -1.93, 15.749], [-7.724, -7.307, 15.525], [-4.569, -4.612, 15.596], [-7.303, -4.477, 15.729], [-8.719, -1.85, 15.853], [-4.965, -7.416, 15.83], [-7.82, -3.208, 18.115], [-4.148, -0.5, 18.138], [-6.082, -5.917, 18.016], [-5.059, -3.235, 18.072], [-6.892, -0.494, 17.936], [-8.823, -5.93, 17.867], [-6.008, -1.857, 20.386], [-7.837, -7.285, 20.386], [-4.18, -4.571, 20.386], [-6.923, -4.571, 20.386], [-8.751, -1.857, 20.386], [-5.094, -7.285, 20.386], [-7.837, -3.214, 22.711], [-4.18, -0.5, 22.711], [-6.008, -5.928, 22.711], [-5.094, -3.214, 22.711], [-6.923, -0.5, 22.711], [-8.751, -5.928, 22.711]]}, "work_of_adhesion_is_capped": "The calculated work to part is larger than the metal's own work of cohesion, so the work of adhesion is the latter. The work to part is the interface's, and a margin of under about 0.1 J/m² doesn't settle which would break first.", "run_times": ["search of a film's placings with PET-MAD (72 atoms): 74 s on 16 vCPUs (AMD EPYC).", "r²SCAN+rVV10 relaxation of a slab, 5 runs (24 to 72 atoms): 32 to 216 s each on 16 vCPUs (AMD EPYC, Intel Xeon)."]}